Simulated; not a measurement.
{"formula": "C18H24N6O6S2", "space_group": "P-1", "property": "band gap", "method": {"name": "HSE06, without phonons or spin–orbit coupling, but for the values that name the coupling", "program": "dft", "known_error": ""}, "notes": ["Coordinates of k are in the reciprocal axes of the conventional cell."], "values": {"band_gap_eV": 3.81, "gap_type": "direct", "valence_top_at": "zone-boundary point k = (0.5, 0, 0.5)", "conduction_bottom_at": "zone-boundary point k = (0.5, 0, 0.5)", "least_direct_gap_eV": 3.81, "band_gap_with_spin_orbit_eV": 3.81}, "structure": {"cell": {"a": 6.075, "b": 7.158, "c": 12.88, "alpha": 75.59, "beta": 83.11, "gamma": 84.45}, "sites": [["C", "2i", 0.017, 0.2132, 0.1043], ["C", "2i", 0.0227, 0.9728, 0.6088], ["C", "2i", 0.1794, 0.9527, 0.4307], ["C", "2i", 0.2021, 0.9255, 0.5399], ["C", "2i", 0.2711, 0.4391, 0.4315], ["C", "2i", 0.3251, 0.3832, 0.6239], ["C", "2i", 0.3432, 0.5115, 0.3252], ["C", "2i", 0.397, 0.455, 0.514], ["C", "2i", 0.4537, 0.3991, 0.7016], ["H", "2i", 0.0156, 0.9283, 0.106], ["H", "2i", 0.0409, 0.9521, 0.6937], ["H", "2i", 0.0656, 0.4875, 0.1079], ["H", "2i", 0.1171, 0.3672, 0.4533], ["H", "2i", 0.1688, 0.3151, 0.6459], ["H", "2i", 0.2471, 0.4993, 0.2619], ["H", "2i", 0.2754, 0.0068, 0.1092], ["H", "2i", 0.2799, 0.6247, 0.8939], ["H", "2i", 0.2963, 0.8741, 0.8751], ["H", "2i", 0.2997, 0.3564, 0.0654], ["H", "2i", 0.3186, 0.9167, 0.3764], ["H", "2i", 0.3592, 0.8677, 0.5712], ["O", "2i", 0.126, 0.3112, 0.8504], ["O", "2i", 0.4507, 0.0852, 0.8534], ["O", "2i", 0.4729, 0.3887, 0.9039], ["N", "2i", 0.1116, 0.0404, 0.0986], ["N", "2i", 0.1427, 0.358, 0.1014], ["N", "2i", 0.2031, 0.7593, 0.8841], ["S", "2i", 0.3695, 0.2893, 0.8378]], "relaxed_in": "r²SCAN+rVV10", "starting_structure": "a measured one from the Crystallography Open Database"}, "ground_state": {"method": "r²SCAN+rVV10", "program": "dft", "energy_above_hull_meV_per_atom": 139, "band_gap_eV": 3.15, "magnetic_order": "none"}, "notes_on_the_results": {"notes": ["The valence bands are as high at the zone-boundary point k = (0.5, 0, 0), to within 0.01 eV.", "Spin–orbit coupling doesn't change the gap in r²SCAN on this structure, and so is taken not to change HSE06's."]}, "run_times": {"this_property": ["HSE06 single point with band energies (56 atoms, 12 k-points, bands at 6 k-points): 43 s on 16 vCPUs (Intel Xeon).", "r²SCAN single point, 2 runs (56 atoms): 11 s (24 k-points) and 16 s (90 k-points) on 16 vCPUs.", "r²SCAN single point with band energies, 2 runs (56 atoms, 24 k-points): 9 s (bands at 29 k-points) and 21 s (bands at 105 k-points) on 16 vCPUs (AMD EPYC).", "r²SCAN+SOC single point with band energies (56 atoms, 24 k-points, with a search for the band edges over many further k-points): 38 s on 16 vCPUs (Intel Xeon).", "Together these used 37 vCPU-minutes.", "Of these, the runs added for a study of the band edges with spin–orbit coupling (methods run: r²SCAN, r²SCAN+SOC) used 25 vCPU-minutes.", "A calculation may also rest on runs that weren't added for it."]}}